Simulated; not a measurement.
{"formula": "Y4SbS2", "space_group": "Cmcm", "property": "relaxed structure and formation energy", "method": {"name": "r²SCAN", "program": "dft", "known_error": "On compounds other than oxides and halides in our tests, it missed measured formation enthalpies by 0.06 eV per atom and volumes by 1.6% on average. Its competing phases and elements may have used any of our builds. Put on one zero, their energies agreed within 0.13 meV per atom in nine of ten, but about one magnetic run in fifty ended in another state."}, "notes": ["A learned potential took the relaxation's first steps, and DFT finished it. No distortion of lower symmetry was looked for, except any that an order of spins or orbitals brings, so the crystal may be unstable against one.", "The values with spin–orbit coupling rest on a further run, with no atom moved. All the others leave it out.", "The hull is built from a list of measured and predicted phases of these elements, in the same method. Most of those were relaxed by a learned potential and then loosely by DFT, which in a few left the potential's cell as it was.", "In our tests the cohesive energies of 22 transition metals missed by 0.4 eV per atom on average, and a compound carries its elements' errors in proportion.", "The states at the Fermi level are averaged over about 0.1 eV.", "A label such as Y1 counts that element's sites, in the structure's order.", "The formation energy is relative to hcp Y (ferromagnetic in r²SCAN, unlike the real metal; the moments lower that metal by about 40 meV per Y atom), rhombohedral Sb and orthorhombic S₈.", "Our list of phases has no other structure of this formula, so none was compared."], "values": {"formation_energy_eV_per_atom": -1.711, "energy_above_hull_meV_per_atom": 10, "cohesive_energy_eV_per_atom": 5.27, "band_gap_eV": 0.0, "states_at_fermi_level_per_eV_per_atom": 0.32, "unenhanced_sommerfeld_coefficient_mJ_per_K2_per_mol_of_atoms": 0.76, "density_g_per_cm3": 5.18, "volume_Å3_per_atom": 24.8, "magnetic_order": "none", "formation_energy_with_spin_orbit_eV_per_atom": -1.711, "band_gap_with_spin_orbit_eV": 0.0, "states_at_fermi_level_with_spin_orbit_per_eV_per_atom": 0.32, "dimensions_of_bonding": 3, "is_polar": false, "nearest_neighbours_Å": {"Y–S": 2.67, "Y–Sb": 3.05}, "neighbours": {"Y1": "4 S at 2.77 Å and 2 Sb at 3.61 Å [YS₄ square, angles 86 to 94°]", "Y2": "2 S at 2.67 Å (143° apart) and 2 Sb at 3.05 Å [YS₂Sb₂, with angles of 83, 104 and 143°]", "Y3": "3 S (1 at 2.67 and 2 at 2.75 Å), 2 Sb at 3.14 Å and 6 Y at 3.58 to 3.75 Å", "Sb": "8 Y (2 at 3.05, 4 at 3.14 and 2 at 3.61 Å) [1 more Y at 4.17 Å]", "S": "6 Y (2 at 2.67, 2 at 2.75 and 2 at 2.77 Å) [SY₆ octahedron, angles 85 to 95°]"}, "lowest_mixture_of_other_formulas": [{"formula": "Y3SbS", "space_group": "Cmcm", "share_of_atoms": 0.714, "formation_energy_eV_per_atom": -1.503, "structure_is_by_analogy": true}, {"formula": "YS", "space_group": "Fm-3m", "share_of_atoms": 0.286, "formation_energy_eV_per_atom": -2.264, "structure_is_from": "the Materials Project"}], "energy_above_that_mixture_meV_per_atom": 10}, "structure": {"cell": {"a": 4.055, "b": 12.889, "c": 13.283}, "sites": [["Y", "4a", 0, 0, 0], ["Y", "4c", 0, 0.4339, 0.25], ["Y", "8f", 0, 0.2653, 0.6152], ["Sb", "4c", 0, 0.1103, 0.25], ["S", "8f", 0, 0.3675, 0.0596]], "relaxed_in": "r²SCAN", "before_relaxation": {"source": "a calculated one from the Alexandria database", "space_group": "Cmcm", "cell": {"a": 4.061, "b": 12.94, "c": 13.291}, "sites": [["Y", "4a", 0, 0, 0], ["Y", "4c", 0, 0.4341, 0.25], ["Y", "8f", 0, 0.2649, 0.6159], ["Sb", "4c", 0, 0.1099, 0.25], ["S", "8f", 0, 0.3674, 0.0595]]}}, "notes_on_the_results": {"notes": ["Through its 4 S, Y1 shares edges with 4 Y, and corners with 12 Y (Y–S–Y 93 to 179°). Through its 2 S, Y2 shares corners with 10 Y (Y–S–Y 87 to 169°). Through its 3 S, Y3 shares edges with 3 Y, and corners with 9 Y (Y–S–Y 87 to 179°). That count leaves out Sb.", "The relaxed crystal is itself among the listed phases, one from Alexandria.", "No lower state came from starting with parallel spins."]}, "run_times": {"relaxation_and_ground_state": ["The learned potential PET-MAD, first guess at the structure, which DFT may not use (14 atoms): 10 s on 4 vCPUs (AMD EPYC).", "r²SCAN single point, 2 runs (14 atoms): 7 s (96 k-points, light settings) and 24 s (24 k-points, spin-polarised) on 4 vCPUs (AMD EPYC).", "r²SCAN single point, 3 runs (14 atoms): from 10 s (288 k-points) to 11 s (96 k-points, spin-polarised, light settings) on 16 vCPUs (AMD EPYC), summing to 32 s.", "r²SCAN relaxation (14 atoms, 108 k-points, 5 steps): 14 s on 16 vCPUs (AMD EPYC).", "r²SCAN single point with band energies (14 atoms, 180 k-points, bands at 124 k-points): 19 s on 16 vCPUs (AMD EPYC).", "r²SCAN single point with density of states (14 atoms, 96 k-points, 768-point k-mesh for the density of states): 14 s on 16 vCPUs (AMD EPYC).", "r²SCAN+SOC single point with density of states (14 atoms, 96 k-points, 768-point k-mesh for the density of states): 54 s on 16 vCPUs (AMD EPYC).", "Together these used 38 vCPU-minutes."]}}